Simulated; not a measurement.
{"step": "TaH2Cp2* → TaH2(Cp)* + (Cp)*", "abbreviations": {"Cp": "cyclopentadienyl, C5H5"}, "face": "TaSi₂(10-12)", "about": "Part of a network of reactions for the thermal atomic layer deposition of TaSi2 on itself. The slab was cut from the crystal at rev-vdW-DF2's lattice (a = 4.800, c = 6.586 Å), and is 7.6 Å thick, with its lowest 52% of atoms held and Si outermost. In rev-vdW-DF2 it had the lowest surface energy of 24 endings of 6 low-index faces that aren't polar, each in its smallest cell, at chemical potentials midway between those of the film's equilibria with its two neighbouring solids. In rev-vdW-DF2's tests of this slab with Cl, CO and an adatom, a finer k-mesh than the energies' moved an energy of adsorption by up to 0.009 eV (0.6%), a wider cell (where the site was the same) by 0.01 eV (0.7%), and more held layers by 0.06 eV (3.8%), where the percentages are of those energies' mean size.", "method": "Plane-wave PAW DFT in our DFT code. rev-vdW-DF2 made the structures and vibrations, from starts that learned potentials proposed, and r²SCAN+rVV10, optB88-vdW and RPBE are single points on those structures. optB88-vdW is close kin to rev-vdW-DF2, so their agreement shows little, and RPBE has no dispersion, so it binds large fragments too weakly. A star marks what is adsorbed. Each fragment is alone in its cell on a clean face, where a film that grows is crowded and rough. Energies are electronic, with no zero-point energy unless they say so. The slab is Ta36Si80, with its lowest 60 atoms held, in a cell of 2.04 nm² by 25 Å, with a dipole correction. Its k-mesh is 2×2 shifted for structures and 2×2 shifted for energies, which are extrapolated from a Gaussian smearing of 0.2 eV. Each energy had a search for lower electronic states. rev-vdW-DF2's also tested for a magnet, and the other methods have spin only where it found one. Wavenumbers are with the slab held still, so by the reduced mass the stretch of a bond to one of its atoms is too low, by up to about half where that atom is much the lighter. Reactants and products are each at their lowest found, and apart, from runs that aren't among those timed here. Atoms count as bonded within 1.22 times the sum of their covalent radii plus 0.1 Å, and hollows of different stacking aren't told apart.", "search": "The learned potential PET-MAD began 32 scans, and refined the lowest, which it also tried at 24 other places. Another learned potential climbed from 32 copies of the lowest tops. A second search began from a low pose of TaH2Cp2* that DFT had relaxed. DFT tried 5 of the lowest paths, and a lower one may exist. Moves between sites and conformers are taken to be faster than the step. One calculator jumped between all these structures, which is the likely cause of any warning on its trajectory's energy.", "known_errors": ["Against 15 barriers of small molecules on Ru, Rh, Ir and NiAl, derived from measurements (three are those of functionals that match molecular beams, one of them RPBE), the mean absolute error was 0.41 eV (46% of the mean size) in rev-vdW-DF2, 0.50 (55%) in r²SCAN+rVV10, 0.35 (39%) in optB88-vdW and 0.16 (18%) in RPBE. On average rev-vdW-DF2 put the 7 from the gas 0.56 eV (77%) too low, the 5 splittings on the surface 0.29 eV (31%) too low and the 3 recombinations 0.28 eV (22%) too high. In rev-vdW-DF2, 29 differences between them of over 0.2 eV (0.87 on average) were 58% off, and 86% had the right sign. So rev-vdW-DF2 missed our pass mark (0.2 eV and 25%, with differences under 50% off and 85% right in sign). RPBE met it. Trends between faces are barely tested. No measured case had a halogen, a precursor or a large ligand, or was on Mo or a silicide.", "In all 26 whole reactions that were checked against tabulated enthalpies (of metal halides, carbonyls and RuO₄), all four methods put the way from the gaseous precursor to the film too far uphill, by a mean 1.6 to 1.9 eV a molecule (47% to 57% of the mean size). Their spread doesn't show this error, and how it's shared among the steps is unknown.", "A random 162 steps were searched again on PET-MAD alone, about three times as hard and from another seed. In rev-vdW-DF2 its top was over 0.1 eV lower (about 14% of a typical barrier) in 24, and that much higher in 11. Only 10 of the lower ones were converged saddles that lead to the products, and those were at most 0.5 eV lower.", "As a test of the program alone, VASP made r²SCAN+rVV10 single points on the same structures for 1099 steps of smaller fragments without spin. Its barriers differed from our DFT code's by a mean 0.004 eV (0.6% of their mean size), and by at most 0.03."], "outcome": "The top is a saddle that was converged on DFT's forces, with a negative curvature along its mode. DFT relaxations from its two sides gave the structures before and after it. Those could stop at 0.05 eV/Å, so either may be a shelf and no true minimum.", "top_above_the_reactants_eV": {"rev-vdW-DF2": 1.27, "r²SCAN+rVV10": 1.41, "optB88-vdW": 1.22, "RPBE": 1.28, "range": "0.19 eV, 15% of their mean size (0.19 eV without RPBE)"}, "reaction_energy_eV": {"rev-vdW-DF2": -0.77, "r²SCAN+rVV10": -0.87, "optB88-vdW": -0.68, "RPBE": -0.54, "range": "0.33 eV, 46% of their mean size (0.19 eV without RPBE)", "signs": "agree"}, "rates": {"about": "By transition-state theory, at kT/h over the highest in free energy of the top and the two sides, with no tunnelling, diffusion or count of equivalent paths. Where two fragments meet, a constant is per site, and is to be multiplied by both coverages. The adsorbate's atoms vibrate harmonically on a rigid slab, with imaginary modes and those under 50 cm⁻¹ raised to that, which understates the entropy of what is loosely bound.", "°C": [200, 300, 400], "forward": {"rev-vdW-DF2_zero_point_change_to_the_top_eV": -0.06, "rev-vdW-DF2_prefactor_over_the_top_at_300_°C_per_s": "1.2e+13", "log10_rate_constant_per_s": {"rev-vdW-DF2": [0.1, 2.4, 4.0], "r²SCAN+rVV10": [-1.4, 1.2, 3.0], "optB88-vdW": [0.7, 2.9, 4.4], "RPBE": [0.0, 2.3, 4.0], "range": [2.1, 1.7, 1.4], "range_without_RPBE": [2.1, 1.7, 1.4]}}, "backward": {"rev-vdW-DF2_zero_point_change_to_the_top_eV": 0.0, "rev-vdW-DF2_prefactor_over_the_top_at_300_°C_per_s": "6.6e+12", "log10_rate_constant_per_s": {"rev-vdW-DF2": [-9.0, -5.2, -2.5], "r²SCAN+rVV10": [-11.5, -7.2, -4.2], "optB88-vdW": [-7.4, -3.9, -1.4], "RPBE": [-6.7, -3.3, -0.9], "range": [4.8, 3.9, 3.3], "range_without_RPBE": [4.1, 3.3, 2.8]}}}, "in_rev-vdW-DF2": {"apart": {"TaH2Cp2*": "Ta to 1 Si and 1 Ta; H to 1 Ta", "TaH2(Cp)*": "Ta to 3 Si and 3 Ta; H to 2 Ta; H to 1 Ta", "(Cp)*": "C to 1 Ta (×2); C to 1 Si"}, "along_the_path": {"before": {"eV_against_the_top_on_the_structures_mesh": -0.12, "parting_Ta1–C8_Å": 2.69, "bonded": "Ta to 1 Si and 2 Ta; C to 1 Si; H to 1 Ta (×2)"}, "top": {"eV_against_the_top_on_the_structures_mesh": 0.0, "parting_Ta1–C8_Å": 3.22, "bonded": "Ta to 1 Si and 2 Ta; C to 1 Si; H to 1 Ta (×2)"}, "after": {"eV_against_the_top_on_the_structures_mesh": -0.39, "parting_Ta1–C8_Å": 4.21, "bonded": "Ta to 3 Si and 2 Ta; C to 1 Si; H to 1 Ta (×2)"}}, "at_the_top": {"bonds_to_the_slab_Å": {"Ta1–Si(s)": [2.44], "Ta1–Ta(s)": [2.88, 3.09], "C6–Si(s)": [1.98], "H22–Ta(s)": [1.93], "H23–Ta(s)": [1.9]}, "own_bonds_Å": {"C2–C4": 1.36, "C4–C6": 1.49, "C6–C8": 1.48, "C2–C10": 1.44, "C8–C10": 1.38, "Ta1–C12": 2.42, "Ta1–C14": 2.45, "C12–C14": 1.42, "Ta1–C16": 2.41, "C14–C16": 1.42, "Ta1–C18": 2.4, "C16–C18": 1.43, "Ta1–C20": 2.4, "C12–C20": 1.43, "C18–C20": 1.42, "Ta1–H22": 1.92, "Ta1–H23": 1.81}, "bader_charge_e": -0.61, "bader_charges_e": {"Ta1": 1.35, "C2": -0.04, "C4": -0.04, "C6": -0.56, "C8": -0.11, "C10": -0.05, "C12": -0.14, "C14": -0.12, "C16": -0.16, "C18": -0.16, "C20": -0.15}, "work_function_eV": {"clean": 4.95, "with_it": 4.15}, "d_band_centre_of_the_bonded_atoms_when_clean_eV": 0.62, "largest_move_of_a_slab_atom_Å": 0.19, "wavenumbers_cm-1": "27i 47 54 63 87 95 111 121 123 155 210 267 280 305 321 425 487 551 580 592 615 699 741 774 791 805 812 820 827 831 871 884 901 910 912 951 984 995 1008 1035 1053 1060 1076 1101 1113 1139 1171 1247 1271 1308 1352 1359 1370 1415 1420 1426 1431 1531 1636 2907 3107 3115 3123 3126 3136 3141 3150 3153 3163", "structure_Å": "Ta1 0.00 0.00 1.64; C2 -3.45 1.47 3.37; H3 -3.39 2.31 4.06; C4 -4.15 1.42 2.21; H5 -4.76 2.22 1.80; C6 -3.95 0.10 1.55; H7 -4.89 -0.45 1.38; C8 -3.05 -0.62 2.48; H9 -2.80 -1.68 2.40; C10 -2.79 0.20 3.56; H11 -2.26 -0.09 4.46; C12 2.11 -0.02 2.83; H13 3.06 -0.06 2.30; C14 1.37 -1.13 3.32; H15 1.65 -2.18 3.19; C16 0.20 -0.65 3.95; H17 -0.55 -1.27 4.43; C18 0.23 0.78 3.89; H19 -0.51 1.47 4.30; C20 1.40 1.17 3.20; H21 1.72 2.19 2.98; H22 -1.29 1.18 0.84; H23 0.45 -1.70 1.20; Ta(s) -0.88 1.26 -1.04; Ta(s) 0.51 -1.61 -0.70; Si(s) 1.58 0.90 0.01; Si(s) -3.29 0.24 -0.31"}}, "notes": ["Whatever has over nine atoms other than H is in a wider cell than the rest. Each energy is taken against its own cell's clean slab."], "doubts": ["Some of these results are doubtful; see the notes after them."], "notes_on_the_results": {"doubts": ["TaH2(Cp)* moves an atom of the slab by 1.53 Å, so it doesn't simply lie on the face as that was cut."]}, "run_times": ["a search for a fragment's poses with the learned potential PET-MAD (139 atoms): 1,205 s on 16 vCPUs (AMD EPYC).", "a search for a step's saddles with the learned potential PET-MAD, 2 runs (139 atoms): 3,270 to 3,484 s each on 16 vCPUs (Intel Xeon).", "rev-vdW-DF2 search for a saddle and its ends in our DFT code, with the learned potential PET-MAD choosing the steps, 3 runs (139 atoms): 1,350 to 7,041 s each on 16 vCPUs (AMD EPYC, Intel Xeon).", "rev-vdW-DF2 relaxation of a slab in our DFT code (116 atoms): 125 s on 16 vCPUs (AMD EPYC).", "rev-vdW-DF2 single point on a slab in our DFT code, with a search for lower electronic states, 3 runs (116 to 139 atoms): 76 to 375 s each on 16 vCPUs (AMD EPYC).", "r²SCAN+rVV10 single point on a slab in our DFT code, with a search for lower electronic states, 2 runs (116 to 139 atoms): 230 to 307 s each on 16 vCPUs (AMD EPYC).", "optB88-vdW single point on a slab in our DFT code, with a search for lower electronic states, 2 runs (116 to 139 atoms): 67 to 120 s each on 16 vCPUs (AMD EPYC).", "RPBE single point on a slab in our DFT code, with a search for lower electronic states, 2 runs (116 to 139 atoms): 66 to 118 s each on 16 vCPUs (AMD EPYC, Intel Xeon).", "searches for saddles and their ends with a learned potential, and not DFT (139 atoms): 35 s on one shared H100.", "rev-vdW-DF2 force constants of an adsorbate by finite differences in our DFT code, 4 runs (139 atoms): 1,261 to 1,490 s each on 16 vCPUs (AMD EPYC)."]}